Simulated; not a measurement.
{"material": "amorphous SiO₂/largely crystalline HfO₂ with an oxide layer of 75% Ta and 25% Ce", "family": "dipole layers between amorphous silica and largely crystalline hafnia", "design": {"dopant": "Ce", "codopant": "Ta", "share": 75}, "added_cations_1e14_per_cm2": {"Ce": 1.81, "Ta": 5.44}, "method": "Learned potentials made this structure. NEP89 quenched the two films, and PET-MAD relaxed them, and then, with every mass set to 25 u, melted the middle of the stack at 5000 K, held it at 3200 K for 4.5 ps, cooled it to 1400 K in 9 ps and then to 100 K, and relaxed it. r²SCAN at 500 eV (PAW, Γ point, dipole correction) then relaxed it for up to 12 steps, towards 0.12 eV/Å. Atoms tagged 0 stayed where the potentials put them, and those tagged 2 moved as one body. The undoped stacks' and crystalline oxides' values were calculated beforehand in the DFT code, with the same PAW files. A threshold shift is the vacuum step of a blank, which is the same stack with a layer of HfO₂, less this stack's.", "check_against_measurements": "This method missed its check: for six elements, differences between mean shifts were 0.32 V off, where 0.25 was allowed and predicting no change gives 0.44. That supports a large change's direction, and not its size. The other quantities are unchecked. No measured shift was compared for Ce.", "limits": "There is no silicon channel, gate metal or fixed charge, and the layer was put at the interface by hand. The potentials have no explicit long-range electrostatics. PET-MAD's energies favour large dipoles more than r²SCAN's do, so it probably exaggerates differences between layers. The slab's free faces can set its gap. The melt's height is fixed by an assumed volume for each oxide, which the added thickness mostly repeats.", "note": "This is one small glass. Its step scatters from glass to glass by 0.6 to 1.2 V, depending on the layer, so only the mean of many is a prediction. A state's shares are as the DFT code divides it among the atoms, and another division would give other shares.", "zero_of_the_shifts": "The blank only adds HfO₂ to HfO₂, which should shift nothing, yet its vacuum step lies 0.26 ± 0.05 V from that of the stack with no layer, for an unknown cause. So the zero of these shifts is unsure by about that much, and those from the blank were mostly more negative than the measured ones.", "threshold_shift_of_all_cells_V": {"mean": -0.377, "standard_error": 0.063, "cells": 125, "mean_from_the_stack_with_no_layer": -0.113}, "r2SCAN": {"vacuum_step_hafnia_less_silica_eV": 0.095, "slab_gap_eV": 1.016, "highest_filled_state_shares": {"O": 0.95, "Si": 0.0, "Hf": 0.05, "Ce": 0.0, "Ta": 0.0}, "lowest_empty_state_shares": {"O": 0.03, "Si": 0.0, "Hf": 0.0, "Ce": 0.97, "Ta": 0.0}, "threshold_shift_V": -1.434, "largest_force_left_eV_per_angstrom": 0.091, "dopants": {"Ce": {"effective_coordination_number": 4.43, "oxygen_bond_angstrom": 2.201, "share_of_its_oxygens_on_Si": 0.5, "share_of_its_oxygens_on_Hf": 0.6}, "Ta": {"effective_coordination_number": 5.23, "oxygen_bond_angstrom": 1.947, "share_of_its_oxygens_on_Si": 0.21, "share_of_its_oxygens_on_Hf": 0.66}}, "Si_O_Si_bridges": 42, "oxygens_on_one_Si": 11, "O_O_bonds": 0}, "structure_from_the_learned_potentials": {"cell_angstrom": [10.5, 10.5, 30.0], "elements": "O Si O O O O Si O O O Si O O O Si O O Si O Si O Si O O O Si O Si Si O Si Si O O O O Si O O O O O Si O O O O O Si Si Si Si O O O O O O O O Si O O Si Si Si O O Si O Si O Hf O O O Hf Hf Hf O O O Hf Hf O O O Hf Hf O O Hf O O O O Hf O O Hf Hf Hf O O O O O O Hf O Hf O O O O O Hf O Hf Hf O Hf O Hf O O O O O O Hf O Hf O O O O O Hf Hf O O O O Ce O O O O O O Ta O Ta Ta O O Ta O O O O O O O Ta O Ce O Ta O", "tags": "101011110110010110111010100010111101110000100001001010100100000101101100222222211122122112121111122112221122211121212121212121212211221212111211111111111111111111111111111", "positions_angstrom": [[9.153, 3.352, 12.544], [9.276, 6.598, 8.922], [0.691, 7.616, 12.009], [2.996, 5.014, 5.205], [5.656, 1.05, 10.767], [9.43, 9.175, 11.061], [2.243, 3.857, 12.241], [2.555, 7.058, 13.729], [1.563, 6.036, 6.936], [8.516, 6.744, 10.422], [2.124, 6.892, 12.157], [9.256, 2.443, 7.49], [2.486, 1.594, 8.929], [7.396, 8.036, 12.544], [8.118, 1.306, 7.378], [8.216, 1.206, 11.238], [6.346, 3.566, 12.276], [5.619, 5.34, 8.476], [3.992, 9.829, 11.755], [3.106, 9.206, 10.516], [3.545, 3.9, 13.195], [3.418, 9.474, 7.459], [3.404, 4.946, 16.088], [8.483, 7.932, 8.404], [4.168, 1.385, 13.148], [4.455, 5.193, 5.908], [5.246, 6.572, 5.546], [1.819, 4.564, 6.272], [10.167, 10.437, 14.178], [4.248, 5.209, 7.566], [5.096, 0.464, 12.182], [1.41, 2.526, 9.756], [2.455, 3.13, 10.816], [1.131, 3.024, 13.032], [0.328, 7.123, 8.868], [6.402, 0.145, 13.093], [0.417, 9.151, 11.605], [0.053, 2.005, 10.541], [0.644, 3.569, 8.777], [4.739, 2.2, 7.622], [10.146, 8.079, 6.494], [4.772, 8.794, 6.883], [8.069, 8.267, 11.103], [6.522, 4.073, 7.957], [7.016, 1.912, 6.345], [3.622, 9.763, 9.062], [6.17, 6.789, 8.004], [7.121, 9.394, 10.271], [5.922, 2.996, 6.866], [5.887, 7.631, 6.63], [7.114, 0.527, 10.23], [8.675, 8.676, 6.978], [3.093, 7.623, 11.011], [8.685, 10.321, 7.027], [1.546, 9.667, 10.555], [0.257, 4.085, 6.169], [2.465, 3.141, 6.794], [1.892, 5.36, 11.799], [2.119, 8.528, 7.312], [7.323, 1.287, 8.793], [10.026, 3.853, 7.623], [3.101, 0.407, 6.726], [5.366, 3.873, 5.606], [6.789, 4.122, 10.907], [0.922, 7.451, 7.375], [9.144, 2.539, 11.164], [8.174, 3.626, 10.257], [9.201, 5.213, 8.023], [3.944, 2.662, 14.167], [5.795, 5.109, 10.097], [3.167, 1.871, 7.474], [7.318, 8.254, 6.14], [9.743, 2.464, 23.265], [8.388, 9.468, 24.726], [3.138, 5.964, 24.736], [8.388, 5.964, 24.727], [9.756, 5.963, 23.259], [7.087, 4.212, 24.365], [9.756, 9.465, 23.257], [5.881, 9.721, 17.602], [8.435, 3.678, 14.964], [1.302, 8.001, 18.81], [1.841, 7.714, 24.366], [7.093, 7.715, 24.357], [4.42, 2.441, 21.151], [8.33, 0.728, 22.775], [5.938, 2.466, 24.794], [5.037, 4.029, 17.077], [2.742, 9.171, 17.85], [3.08, 4.206, 22.785], [9.508, 9.903, 21.136], [1.834, 0.716, 24.373], [6.199, 2.374, 17.435], [3.874, 3.976, 18.946], [9.559, 6.077, 21.052], [6.607, 7.667, 18.994], [2.881, 7.433, 20.62], [0.686, 2.464, 24.795], [5.609, 4.212, 22.981], [0.114, 9.618, 19.525], [1.862, 3.729, 19.464], [4.504, 5.964, 23.263], [0.36, 4.212, 22.982], [5.948, 5.969, 24.785], [4.373, 9.419, 21.168], [1.795, 9.548, 20.668], [3.092, 7.716, 22.781], [5.608, 0.718, 22.981], [4.492, 2.466, 23.272], [8.694, 5.924, 17.914], [7.96, 0.851, 20.69], [4.333, 6.019, 21.121], [5.949, 9.463, 24.787], [0.635, 5.08, 14.679], [5.619, 7.716, 22.969], [1.778, 5.824, 20.108], [7.087, 0.717, 24.364], [5.993, 5.088, 18.541], [4.503, 9.466, 23.265], [7.914, 7.428, 20.686], [3.13, 2.467, 24.754], [0.02, 6.294, 18.955], [8.331, 4.205, 22.777], [8.67, 4.147, 20.653], [0.697, 5.968, 24.79], [6.24, 0.669, 19.555], [3.137, 9.467, 24.737], [1.159, 0.057, 17.995], [0.36, 0.719, 22.982], [3.079, 0.728, 22.786], [5.373, 4.297, 20.368], [8.644, 0.505, 18.709], [1.835, 4.211, 24.372], [8.38, 2.466, 24.745], [3.982, 7.976, 19.008], [0.371, 7.715, 22.972], [7.072, 5.597, 20.807], [8.343, 7.716, 22.772], [3.146, 0.802, 20.71], [7.098, 8.995, 14.374], [4.949, 8.913, 14.496], [0.696, 9.462, 24.788], [5.266, 2.961, 15.034], [10.324, 4.234, 19.344], [7.259, 2.24, 14.091], [0.674, 10.089, 12.902], [1.696, 2.085, 20.456], [9.467, 1.379, 13.981], [9.068, 9.3, 14.296], [1.981, 2.679, 17.785], [3.16, 10.466, 16.315], [2.001, 6.025, 15.696], [9.385, 2.337, 21.176], [5.522, 9.326, 19.54], [7.036, 6.506, 17.388], [3.828, 0.032, 18.969], [7.307, 0.435, 15.695], [10.236, 3.403, 14.328], [2.524, 7.868, 16.2], [0.224, 2.489, 15.886], [6.217, 5.335, 16.156], [2.774, 2.219, 15.164], [7.253, 7.816, 16.027], [0.808, 10.446, 15.32], [6.996, 9.284, 20.866], [1.664, 1.385, 16.51], [1.044, 5.813, 17.251], [3.052, 9.313, 14.448], [7.057, 2.998, 20.334], [7.006, 0.711, 17.578], [9.368, 7.999, 19.339]]}, "structure_after_r2SCAN": {"cell_angstrom": [10.5, 10.5, 30.0], "elements": "O Si O O O O Si O O O Si O O O Si O O Si O Si O Si O O O Si O Si Si O Si Si O O O O Si O O O O O Si O O O O O Si Si Si Si O O O O O O O O Si O O Si Si Si O O Si O Si O Hf O O O Hf Hf Hf O O O Hf Hf O O O Hf Hf O O Hf O O O O Hf O O Hf Hf Hf O O O O O O Hf O Hf O O O O O Hf O Hf Hf O Hf O Hf O O O O O O Hf O Hf O O O O O Hf Hf O O O O Ce O O O O O O Ta O Ta Ta O O Ta O O O O O O O Ta O Ce O Ta O", "tags": "101011110110010110111010100010111101110000100001001010100100000101101100222222211122122112121111122112221122211121212121212121212211221212111211111111111111111111111111111", "positions_angstrom": [[9.272, 3.487, 12.472], [9.276, 6.598, 8.922], [0.79, 7.75, 12.106], [2.996, 5.014, 5.205], [5.693, 1.106, 10.725], [9.503, 9.173, 10.972], [2.315, 3.956, 12.17], [2.723, 7.138, 13.69], [1.563, 6.036, 6.936], [8.535, 6.75, 10.421], [2.2, 6.969, 12.158], [9.256, 2.443, 7.49], [2.486, 1.594, 8.929], [7.504, 8.091, 12.546], [8.118, 1.306, 7.378], [8.272, 1.261, 11.229], [6.435, 3.575, 12.252], [5.619, 5.34, 8.476], [4.042, 9.899, 11.747], [3.15, 9.246, 10.523], [3.669, 4.014, 13.049], [3.418, 9.474, 7.459], [3.611, 5.099, 15.964], [8.483, 7.932, 8.404], [4.229, 1.479, 13.095], [4.455, 5.193, 5.908], [5.246, 6.572, 5.546], [1.819, 4.564, 6.272], [10.295, 10.602, 14.096], [4.248, 5.209, 7.566], [5.156, 0.547, 12.152], [1.438, 2.55, 9.754], [2.502, 3.243, 10.733], [1.24, 3.099, 12.979], [0.328, 7.123, 8.868], [6.478, 0.248, 13.035], [0.468, 9.237, 11.577], [0.108, 2.012, 10.548], [0.644, 3.569, 8.777], [4.739, 2.2, 7.622], [10.146, 8.079, 6.494], [4.772, 8.794, 6.883], [8.13, 8.297, 11.089], [6.522, 4.073, 7.957], [7.016, 1.912, 6.345], [3.622, 9.763, 9.062], [6.17, 6.789, 8.004], [7.168, 9.43, 10.282], [5.922, 2.996, 6.866], [5.887, 7.631, 6.63], [7.16, 0.562, 10.246], [8.675, 8.676, 6.978], [3.158, 7.671, 10.994], [8.685, 10.321, 7.027], [1.594, 9.692, 10.505], [0.257, 4.085, 6.169], [2.465, 3.141, 6.794], [1.91, 5.456, 11.761], [2.119, 8.528, 7.312], [7.323, 1.287, 8.793], [10.026, 3.853, 7.623], [3.101, 0.407, 6.726], [5.366, 3.873, 5.606], [6.848, 4.15, 10.885], [0.922, 7.451, 7.375], [9.205, 2.593, 11.15], [8.219, 3.651, 10.213], [9.201, 5.213, 8.023], [4.059, 2.805, 14.058], [5.819, 5.119, 10.09], [3.167, 1.871, 7.474], [7.318, 8.254, 6.14], [9.97, 2.639, 23.111], [8.615, 9.643, 24.571], [3.364, 6.139, 24.581], [8.615, 6.139, 24.572], [9.983, 6.138, 23.104], [7.313, 4.387, 24.21], [9.982, 9.64, 23.102], [6.106, 9.874, 17.456], [8.553, 3.84, 14.878], [1.442, 8.182, 18.61], [2.068, 7.889, 24.211], [7.32, 7.89, 24.202], [4.656, 2.612, 20.991], [8.556, 0.903, 22.621], [6.165, 2.641, 24.639], [5.246, 4.181, 16.946], [2.911, 9.364, 17.769], [3.306, 4.382, 22.63], [9.731, 10.066, 20.989], [2.06, 0.891, 24.218], [6.51, 2.547, 17.203], [4.11, 4.152, 18.797], [9.775, 6.255, 20.893], [6.776, 7.797, 18.868], [3.13, 7.603, 20.5], [0.912, 2.639, 24.64], [5.835, 4.387, 22.826], [0.265, 9.782, 19.348], [2.091, 3.933, 19.343], [4.73, 6.14, 23.108], [0.587, 4.387, 22.828], [6.175, 6.144, 24.631], [4.588, 9.59, 21.01], [2.03, 9.731, 20.415], [3.319, 7.892, 22.626], [5.834, 0.893, 22.826], [4.718, 2.641, 23.117], [8.906, 6.028, 17.803], [8.189, 1.041, 20.563], [4.562, 6.197, 20.963], [6.176, 9.638, 24.632], [0.816, 5.211, 14.592], [5.845, 7.891, 22.814], [1.999, 6.032, 19.972], [7.313, 0.892, 24.21], [6.258, 5.187, 18.413], [4.73, 9.641, 23.11], [8.108, 7.593, 20.562], [3.356, 2.642, 24.599], [0.222, 6.475, 18.841], [8.557, 4.38, 22.622], [8.894, 4.314, 20.5], [0.923, 6.143, 24.635], [6.478, 0.852, 19.376], [3.364, 9.642, 24.582], [1.33, 0.263, 17.864], [0.586, 0.894, 22.827], [3.305, 0.903, 22.632], [5.601, 4.447, 20.248], [8.898, 0.654, 18.563], [2.062, 4.386, 24.217], [8.607, 2.641, 24.59], [4.178, 8.166, 18.86], [0.597, 7.89, 22.818], [7.29, 5.754, 20.675], [8.57, 7.892, 22.617], [3.36, 0.986, 20.558], [7.239, 9.109, 14.342], [5.096, 9.022, 14.446], [0.922, 9.637, 24.634], [5.389, 3.1, 14.911], [10.573, 4.406, 19.23], [7.387, 2.336, 14.091], [0.714, 10.3, 12.761], [1.937, 2.299, 20.339], [9.577, 1.545, 13.947], [9.207, 9.454, 14.213], [2.183, 2.862, 17.67], [3.321, 10.641, 16.196], [2.202, 6.17, 15.604], [9.613, 2.506, 21.015], [5.732, 9.491, 19.382], [7.242, 6.615, 17.305], [4.064, 0.232, 18.814], [7.48, 0.532, 15.558], [10.36, 3.571, 14.274], [2.7, 8.033, 16.112], [0.34, 2.656, 15.835], [6.373, 5.512, 16.025], [2.891, 2.416, 15.065], [7.452, 7.945, 15.957], [0.976, 10.601, 15.198], [7.204, 9.462, 20.698], [1.812, 1.573, 16.415], [1.266, 5.943, 17.161], [3.194, 9.445, 14.4], [7.29, 3.145, 20.185], [7.241, 0.866, 17.474], [9.521, 8.165, 19.186]]}, "run_times": ["melt and quench of 2 cells with the learned potential PET-MAD, 64 runs (171 atoms): 2,213 to 5,624 s each on 4 vCPUs (AMD EPYC, Intel Xeon).", "r²SCAN relaxation, 128 runs (171 atoms): 453 to 12,162 s each on 16 vCPUs (AMD EPYC, Intel Xeon).", "HSE06 single point, 4 runs (171 atoms): 829 to 1,451 s each on 16 vCPUs (Intel Xeon)."]}